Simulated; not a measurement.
{"formula": "CrAu14In", "space_group": "Amm2", "property": "relaxed structure and formation energy", "method": {"name": "r²SCAN", "program": "dft", "known_error": "On magnetic metals in our tests, it missed measured formation enthalpies by 0.08 eV per atom and volumes by 2% on average. Its competing phases and elements may have used any of our builds. Put on one zero, their energies agreed within 0.13 meV per atom in nine of ten, but about one magnetic run in fifty ended in another state."}, "notes": ["A learned potential took the relaxation's first steps, and DFT finished it. No distortion of lower symmetry was looked for, except any that an order of spins or orbitals brings, so the crystal may be unstable against one.", "The values with spin–orbit coupling rest on a further run, with no atom moved and the spins started along c. All the others leave it out.", "The hull is built from a list of measured and predicted phases of these elements, in the same method. Most of those were relaxed by a learned potential and then loosely by DFT, which in a few left the potential's cell as it was.", "In our tests the cohesive energies of 22 transition metals missed by 0.4 eV per atom on average, and a compound carries its elements' errors in proportion.", "The states at the Fermi level are averaged over about 0.1 eV.", "A label such as Au1 counts that element's sites, in the structure's order.", "Our list of phases has no other structure of this formula, so none was compared.", "r²SCAN puts the magnetic metals Cr, Fe and Co too low in energy beside many of their compounds, so one that has been made can seem unstable, most of all where that element is among its competing phases. In our tests, the formation energies of CoSb, Co₂P, Zr₂Co, HfCo₂, FeGe, FeSi and Cr₃Si lay about 0.1 to 0.2 eV per atom above measured ones, but those of Pt's alloys with Cr or Fe (CrPt₃, FePt, FePt₃ and Fe₃Pt) lay about as far below.", "A non-collinear magnetic order, of which none was calculated, may be lower.", "r²SCAN can give a metal moments that are too large, or that the real one lacks, and can choose the wrong order."], "values": {"formation_energy_eV_per_atom": -0.035, "energy_above_hull_meV_per_atom": 26, "cohesive_energy_eV_per_atom": 3.4, "band_gap_eV": 0.0, "states_at_fermi_level_per_eV_per_atom": 0.3, "unenhanced_sommerfeld_coefficient_mJ_per_K2_per_mol_of_atoms": 0.7, "density_g_per_cm3": 17.18, "volume_Å3_per_atom": 17.66, "magnetic_order": "ferromagnetic", "kind_of_order_is_decided_in_this_method": true, "net_moment_μB_per_formula_unit": 4.27, "formation_energy_with_spin_orbit_eV_per_atom": -0.035, "band_gap_with_spin_orbit_eV": 0.0, "states_at_fermi_level_with_spin_orbit_per_eV_per_atom": 0.31, "dimensions_of_bonding": 3, "is_polar": true, "nearest_neighbours_Å": {"Au–Au": 2.87, "Cr–Au": 2.88, "Au–In": 2.89}, "neighbours": {"Cr": "10 Au at 2.88 to 2.92 Å and 2 In at 2.99 Å [anticuboctahedron]", "Au1, Au2 and Au6": "12 Au at 2.89 to 2.99 Å [anticuboctahedron]", "Au3": "11 Au at 2.87 to 2.99 Å and 1 Cr at 2.92 Å [cuboctahedron]", "Au4": "11 Au at 2.90 to 2.99 Å and 1 In at 2.96 Å [cuboctahedron]", "Au5": "2 In at 2.89 and 2.90 Å, 2 Cr at 2.89 and 2.90 Å and 8 Au at 2.90 to 3.01 Å [anticuboctahedron]", "Au7": "10 Au at 2.87 to 3.03 Å, 1 Cr at 2.88 Å and 1 In at 2.89 Å [cuboctahedron]", "In": "10 Au (6 at 2.89, 2 at 2.90 and 2 at 2.96 Å) and 2 Cr at 2.99 Å [anticuboctahedron]"}, "lowest_mixture_of_other_formulas": [{"formula": "Au5In", "space_group": "R32", "share_of_atoms": 0.375, "formation_energy_eV_per_atom": -0.095, "structure_is_from": "Alexandria"}, {"formula": "CrAu4", "space_group": "I4/m", "share_of_atoms": 0.312, "formation_energy_eV_per_atom": -0.08, "structure_is_from": "the Materials Project"}, {"formula": "Au", "share_of_atoms": 0.312}], "energy_above_that_mixture_meV_per_atom": 26}, "structure": {"cell": {"a": 9.536, "b": 5.973, "c": 9.923}, "sites": [["Cr", "2a", 0, 0, 0], ["Au", "2b", 0.5, 0, 0.1546], ["Au", "2b", 0.5, 0, 0.6544], ["Au", "4c", 0.2475, 0, 0.8275], ["Au", "4c", 0.2519, 0, 0.3272], ["Au", "4d", 0, 0.2477, 0.251], ["Au", "4e", 0.5, 0.2494, 0.9054], ["Au", "8f", 0.2468, 0.2466, 0.0761], ["In", "2a", 0, 0, 0.5021]], "relaxed_in": "r²SCAN", "before_relaxation": {"source": "a calculated one from the Alexandria database", "space_group": "Amm2", "cell": {"a": 9.557, "b": 6.026, "c": 10.091}, "sites": [["Cr", "2a", 0, 0, 0], ["Au", "2b", 0.5, 0, 0.1578], ["Au", "2b", 0.5, 0, 0.6574], ["Au", "4c", 0.2472, 0, 0.8293], ["Au", "4c", 0.2523, 0, 0.3291], ["Au", "4d", 0, 0.2472, 0.251], ["Au", "4e", 0.5, 0.2491, 0.9087], ["Au", "8f", 0.2467, 0.2461, 0.0776], ["In", "2a", 0, 0, 0.5024]]}}, "notes_on_the_results": {"notes": ["The formation energy is relative to antiferromagnetic bcc Cr, fcc Au and tetragonal In."]}, "run_times": {"relaxation_and_ground_state": ["The learned potential PET-OMat, first guess at the structure, which DFT may not use (16 atoms): 7 s on 4 vCPUs (AMD EPYC).", "r²SCAN single point (16 atoms, 32 k-points, spin-polarised): 47 s on 4 vCPUs (Intel Xeon).", "r²SCAN single point, 13 runs (spin-polarised): from 14 s (16 atoms, 144 k-points, light settings) to 6.3 min (32 atoms, 384 k-points) on 16 vCPUs, summing to 21 min.", "r²SCAN relaxation, 5 runs (spin-polarised): from 69 s (16 atoms, 144 k-points, 6 steps) to 10 min (32 atoms, 384 k-points, 4 steps) on 16 vCPUs (Intel Xeon), summing to 24 min.", "r²SCAN single point with band energies (16 atoms, 768 k-points, bands at 154 k-points, spin-polarised): 4.0 min on 16 vCPUs (Intel Xeon).", "r²SCAN single point with density of states (16 atoms, 75 k-points, 600-point k-mesh for the density of states, spin-polarised): 1.9 min on 16 vCPUs (Intel Xeon).", "r²SCAN+SOC single point with density of states (16 atoms, 75 k-points, 600-point k-mesh for the density of states): 3.0 min on 16 vCPUs (Intel Xeon).", "Together these used 15 vCPU-hours."]}}